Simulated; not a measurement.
{"formula": "Ba3SnAs3", "space_group": "Pnma", "property": "orbital make-up of the electronic states", "method": {"name": "r²SCAN+rVV10, with Löwdin's projections of the states", "program": "our DFT code", "known_error": "In our tests on 61 crystals, our DFT code and VASP agreed within 0.05 eV on a centre and 1 point on a share nine times in ten, but another choice of orbitals often changes a share by 10 to 60% of itself, and typically moves a centre by 0.1 eV, or by 0.3 for an early metal's d and 0.7 for a metal's p."}, "notes": ["Our DFT code projects the states on free atoms' orbitals, made orthogonal by Löwdin's method, and our own script averages over energy, so counts and shares are approximate.", "A shell's centre is the mean energy of the middle 80% of its filled states, over all its element's atoms, and its marks are the means around their 10% and 90% points. Its count includes its share of the bonds, so a formally empty shell has one too.", "Energies are from the Fermi level, and states are counted down to −17 eV. A shell may have gaps between its marks, so its centre is a mean and needn't be a level. Weight in a distant band can pull a mark far out, and the centre too.", "Densities of states are of both spins, and are converged to about 5%, except beside narrow peaks and in dips. Those at the Fermi level are averaged over about 0.1 eV, so beside a steep edge they take in its tail.", "The rest of the states lies in shells that aren't named, such as most elements' outer s, or in no orbital, as between the atoms. Most metals' empty p shells aren't projected on, so their neighbours' counts and shares take in part of that weight.", "The empty d shell of Ba is projected on for the shares, and not for the counts.", "The d shell of Ba is wide enough to take in part of the neighbours' states, so its weight at the Fermi level can be too high.", "These states are calculated without spin–orbit coupling, which would split Ba 5p and Sn 5p."], "caution": "The crystal's structure or ground state is in some doubt; see the notes after the results.", "structure": {"cell": {"a": 13.445, "b": 4.976, "c": 14.046}, "sites": [["Ba", "4c", 0.0763, 0.25, 0.1081], ["Ba", "4c", 0.2815, 0.25, 0.2953], ["Ba", "4c", 0.3597, 0.25, 0.9923], ["Sn", "4c", 0.0499, 0.25, 0.6933], ["As", "4c", 0.0301, 0.25, 0.3437], ["As", "4c", 0.0911, 0.25, 0.8809], ["As", "4c", 0.2385, 0.25, 0.6215]], "relaxed_in": "r²SCAN+rVV10", "starting_structure": "a calculated one from the Alexandria database"}, "values": {"filled_shells": {"Ba 5p": {"electrons_per_atom": 6.0, "centre_eV": -14.23, "lower_mark_eV": -14.6, "upper_mark_eV": -13.6}, "Sn 5s": {"electrons_per_atom": 1.5, "centre_eV": -7.93, "lower_mark_eV": -11.6, "upper_mark_eV": -3.3}, "Sn 5p": {"electrons_per_atom": 2.5, "centre_eV": null, "lower_mark_eV": null, "upper_mark_eV": -1.7}, "As 4s": {"electrons_per_atom": 1.8, "centre_eV": -10.52, "lower_mark_eV": -12.1, "upper_mark_eV": -7.4}, "As 4p": {"electrons_per_atom": 4.5, "centre_eV": -2.35, "lower_mark_eV": -4.8, "upper_mark_eV": -1.4}}, "states_at_the_fermi_level_per_eV_per_atom": 0.068, "mean_states_per_eV_per_atom_in_ranges_from_the_fermi_level": {"−1.5 to 0 eV": 0.25, "−0.3 to 0 eV": 0.077, "0 to 0.3 eV": 0.076, "0 to 1.5 eV": 0.5}, "shares_at_the_fermi_level_percent": {"As 4p": 33, "Ba 5d": 25, "Sn 5s": 17, "Sn 5p": 15, "As 4s": 5, "the rest": 5}, "states_at_the_fermi_level_per_eV_per_atom_of_its_element": {"Ba 5d": 0.039, "Sn 5s": 0.081, "Sn 5p": 0.072, "As 4s": 0.008, "As 4p": 0.052}}, "ground_state": {"method": "r²SCAN+rVV10", "program": "our DFT code", "energy_above_hull_meV_per_atom": 24, "magnetic_order": "none"}, "notes_on_the_results": {"notes": ["Part of Sn 5p lies far down, among the s bands, which pull its lower mark down to −11.2 eV, and can pull its centre too, which comes out at −4.46 eV, so neither is given as a value.", "Within 1.5 eV of the Fermi level the density of states, per eV and atom and averaged over about 0.1 eV, is highest (1.13) at the lower end of that range. Within 1.5 eV of the Fermi level it is lowest (0.068) at the Fermi level.", "The remaining notes are on the crystal's structure and ground state.", "The crystal lies 24 meV per atom above another structure of this formula, one built by analogy in space group P2_1/c."]}, "run_times": {"this_property": ["Our DFT code, r²SCAN+rVV10 single point with density of states, 2 runs (28 atoms, 63 k-points, 325-point k-mesh for the density of states): 86 s to 3.7 min each on 16 vCPUs.", "Of these, the runs added for the analysis of the shells (methods run: r²SCAN+rVV10) used 60 vCPU-minutes.", "Of these, the runs added for the analysis of the Fermi level (methods run: r²SCAN+rVV10) used 23 vCPU-minutes.", "A calculation may also rest on runs that weren't added for it."]}}